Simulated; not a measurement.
{"formula": "HfTaN2", "space_group": "Pbcm", "property": "plasma frequency and Fermi velocity", "method": {"name": "r²SCAN", "program": "The DFT code and BoltzTraP2 26.3.1", "known_error": "In our tests on 28 metals, its plasma frequencies missed the measured ones by 13% in the median and were mostly too high, most of all in the magnets Fe and FeSn, at 1.7 and 2.6 times the measured."}, "notes": ["BoltzTraP2 interpolated the bands from 205 irreducible k-points. The sums over the Fermi surface are at 300 K, without spin–orbit coupling. The plasma frequency is Drude's, unscreened. All electrons are taken to have one mean free path λ, which isn't calculated. Correlations that make electrons heavier are left out."], "values": {"plasma_frequency_eV": 3.89, "rms_fermi_velocity_1e5_m_per_s": 4.82, "resistivity_times_mean_free_path_1e-16_ohm_m2": 16.5, "lowest_plasma_frequency_eV": 1.82, "highest_plasma_frequency_eV": 5.41, "resistivity_times_mean_free_path_along_best_axis_1e-16_ohm_m2": 8.8, "resistivity_times_mean_free_path_along_worst_axis_1e-16_ohm_m2": 62.4}, "structure": {"cell": {"a": 6.096, "b": 5.265, "c": 5.518}, "sites": [["Hf", "4d", 0.1277, 0.0819, 0.25], ["Ta", "4d", 0.3785, 0.5852, 0.25], ["N", "4c", 0.3812, 0.25, 0], ["N", "4c", 0.8675, 0.25, 0]], "relaxed_in": "r²SCAN", "starting_structure": "a calculated one from the Alexandria database"}, "ground_state": {"method": "r²SCAN", "program": "dft", "energy_above_hull_meV_per_atom": 102, "magnetic_order": "none"}, "notes_on_the_results": {"notes": ["The plasma frequency is 5.41 eV along c, 3.58 along b and 1.82 along a, with a root mean square of 3.89. On their own k-mesh, these sums have 0.28 states per eV and atom at the Fermi level.", "The resistivity times λ is 8.80 × 10⁻¹⁶ Ω m² along c, 19.4 along b and 62.4 along a, with a harmonic mean of 16.5."]}, "run_times": {"this_property": ["r²SCAN single point with band energies, 3 runs (16 atoms, 250 k-points): from 20 s (bands at 84 k-points) to 44 s (bands at 205 k-points) on 4 vCPUs (AMD EPYC), summing to 1.7 min.", "BoltzTraP2, band interpolation and Boltzmann transport, 2 runs (16 atoms, 5 bands): 4 s (84 irreducible k-points) and 5 s (205 irreducible k-points) on 4 vCPUs (AMD EPYC).", "Together these used 7.4 vCPU-minutes."]}}